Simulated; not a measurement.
{"formula": "MgZn3O4", "space_group": "Pmn2_1", "property": "second-order optical susceptibility", "method": {"name": "r²SCAN perturbation theory to third order, for the electrons at low frequency with the ions held", "program": "The DFT code, with our own scripts for the figures over directions", "known_error": "In our tests on 17 crystals with gaps over 1.5 eV in r²SCAN, a main entry was typically 15% from the one measured with infrared light and at worst 3 times it, in NaNO₂, and small entries were far rougher."}, "notes": ["The response has local fields but no excitons, and keeps r²SCAN's own gap, which is about 2.0 eV on its k-mesh, though a mesh can miss the band edges.", "d is half of χ⁽²⁾, in Voigt's notation with x, y and z along a, b and c. Symmetry, and Kleinman's at low frequency, gives the entries that aren't listed, and all change sign in the inverted crystal.", "A powder's d is Kurtz and Perry's root mean square over orientations, which ignores phase matching. The largest d is a size, without its sign.", "r²SCAN can make the gap of an oxide of Zn far too narrow and the electrons' response too large, as in our tests it made ZnO's d₃₃ three times what Zu et al. (arXiv:2304.14532) measured.", "The remaining notes are on the crystal's structure and ground state.", "The gap of an oxide of Zn, Cd, In or tetravalent Sn in r²SCAN is often half the real one."], "values": {"powder_d_pm_per_V": 4.73, "largest_d_with_pump_and_harmonic_polarised_alike_pm_per_V": 10.4, "light_polarised_for_that_d": "along c", "d_pm_per_V": {"d33": 10.4, "d31": -3.5, "d32": -3.47}, "refractive_indices_for_light_polarised": {"along a": 1.939, "along b": 1.936, "along c": 1.955}, "miller_ratio_pm_per_V": 0.221}, "structure": {"cell": {"a": 6.486, "b": 5.617, "c": 5.187}, "sites": [["Mg", "2a", 0, 0.1659, 0], ["Zn", "2a", 0, 0.8307, 0.4997], ["Zn", "4b", 0.2499, 0.3342, 0.5], ["O", "2a", 0, 0.1657, 0.6195], ["O", "2a", 0, 0.8339, 0.1175], ["O", "4b", 0.2487, 0.3326, 0.1178]], "relaxed_in": "r²SCAN", "starting_structure": "a calculated one from the Alexandria database"}, "ground_state": {"method": "r²SCAN", "program": "dft", "energy_above_hull_meV_per_atom": 24, "magnetic_order": "none"}, "notes_on_the_results": {"notes": ["Miller's ratio is the powder's d over the cube of the mean linear susceptibility. The run bounds its own numerical error at 0.01 pm/V in an entry of d."]}, "run_times": {"this_property": ["r²SCAN DFPT Raman tensors and χ⁽²⁾ with their ground state (16 atoms, 80 k-points, 210-point k-mesh for the density and further k-points of its own for the field's response): 4.7 min on 16 vCPUs (AMD EPYC)."]}}